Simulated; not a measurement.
{"material": "amorphous As₃₄Ge₂₉S₃₇", "nominal_atomic_percent": {"As": 34.0, "Ge": 29.0, "S": 37.0}, "how_its_cells_were_made": "A learned potential (a NEP) cooled 6 melts of about 100 atoms (starting temperature 1200 K) at 0.7 K/ps, under 0.3 GPa, and another, PET-MAD, annealed them. VASP, in r²SCAN+rVV10 without spin, then relaxed each glass's atoms and volume at 0 K. The melts were cooled under a load, which was chosen to bring six trial glasses near their measured densities. So fast a quench leaves more disorder than a real glass has, and the composition may really crystallise or unmix.", "cells": 6, "density": {"method": "The volume that VASP's r²SCAN+rVV10 gave after the learned potential's quench.", "known_error": "It was about 4% under the measured density in 32 chalcogenide glasses and films.", "g_per_cm3": 3.82}, "thermal_conductivity": {"method": "Calculated by the harmonic theory of Allen and Feldman, in r²SCAN+rVV10 without spin, by our plane-wave PAW DFT code. That relaxed each cell's atoms again at its volume, to 0.003 eV/Å, and found its force constants by perturbation theory, at 300 eV and Γ. They were interpolated to 4×4×4 wavevectors, with the long-ranged forces of the Born charges. Those forces are left out in cell 5, where the filled and empty levels at that k-point, which may be a defect's, lie within 0.5 eV, and the levels there are smeared by 0.05 eV. A mode's diffusivity sums its couplings to the others by the heat flux, and we gave that sum's delta function a Gaussian's standard deviation of 0.55 to 0.59 meV, which is four spacings of the lower half of the modes. The modes have Bose–Einstein statistics, and the structure is frozen at every temperature. Anharmonicity, the long free paths of sound waves, any electrons' heat and a film's interfaces are left out.", "known_error": "It usually reads low, and it failed its check on changes. For about 35 chalcogenide glasses and films at room temperature, it gave a median of about 0.75 of the measured value, and 0.6 to 1.15 for eight in ten. Most bulk selenides read about 0.7, as did Ge₂Sb₂Te₅, the best-measured film, while one laboratory's films and two Te-rich glasses mostly read high. It followed the changes among bulk Ge–Ga–Se glasses, but among like tellurides it did worse than assuming none. Other temperatures are unchecked, and many such glasses soften or crystallise below 600 K.", "numerical_tests": "In tests on about ten chalcogenide cells, another k-point moved the value at 300 K by up to 4%, and the recommended 500 eV by about 1% at most. Leaving out the Born charges' forces lowered it by 2 to 6%. VASP's force constants, with our own sum, gave 7% more in one cell. Twice the atoms moved GeSe₂'s by −1 ± 3%.", "at_300_k_w_per_m_k": 0.194, "its_standard_error_over_the_cells": 0.006, "by_cell_at_300_k_w_per_m_k": {"1": 0.207, "2": 0.168, "3": 0.199, "4": 0.199, "5": 0.207, "6": 0.182}, "thermal_diffusivity_at_300_k_mm2_per_s": 0.13, "by_temperature_w_per_m_k": {"100 K": 0.164, "150 K": 0.18, "200 K": 0.187, "250 K": 0.191, "300 K": 0.194, "400 K": 0.196, "500 K": 0.198, "600 K": 0.198}}, "minimum_thermal_conductivity": {"method": "Cahill and Pohl's formula, for comparison, with the speeds of sound from Voigt's averages of VASP's r²SCAN+rVV10 elastic constants. For those a learned potential proposed how the ions follow a strain.", "known_error": "It reads high. For about 35 chalcogenides, the value at 300 K was a median 1.3 times the measured one, and 1.1 to 2.1 for eight in ten. Such cells' Young's moduli average about 14% under the measured ones, so the speeds are probably a little low.", "longitudinal_and_transverse_speeds_km_per_s": [3.04, 1.73], "at_300_k_w_per_m_k": 0.41, "at_high_temperature_w_per_m_k": 0.42}, "thermodynamics": {"method": "Our harmonic sums over the same r²SCAN+rVV10 modes of our DFT code, at constant volume.", "known_error": "They weren't checked against measurements. They leave out anharmonicity, expansion, the glass transition and the configurational entropy.", "heat_capacity_j_per_g_k": {"100 K": 0.246, "150 K": 0.315, "200 K": 0.354, "250 K": 0.377, "300 K": 0.391, "400 K": 0.406, "500 K": 0.413, "600 K": 0.417}, "vibrational_entropy_at_300_k_j_per_k_and_mole_of_atoms": 33.5, "zero_point_energy_mev_per_atom": 35.8}, "vibrations": {"method": "Our sums over the same harmonic r²SCAN+rVV10 modes and Allen–Feldman diffusivities of our DFT code, with the cells pooled. A participation ratio is 1 where all atoms share a mode's energy equally.", "known_error": "They weren't checked against measurements. In four cells of various glasses, VASP's wavenumbers agreed within about 5 cm⁻¹ (root mean square). So small a cell describes the lowest band poorly, and overstates a localised mode's participation ratio.", "columns": ["per cent of the modes", "their mean diffusivity in mm²/s", "per cent of the conductivity at 300 K", "their mean participation ratio at Γ", "per cent of the infrared intensity at Γ, by the Born charges of cells 1, 2, 3, 4 and 6"], "by_wavenumber_per_cm": {"0 to 50": [8.1, 0.427, 29.0, 0.45, 0.5], "50 to 100": [17.8, 0.244, 36.2, 0.47, 2.5], "100 to 150": [18.5, 0.138, 20.9, 0.41, 6.3], "150 to 200": [10.8, 0.057, 4.9, 0.23, 5.7], "200 to 250": [14.8, 0.026, 3.0, 0.14, 6.1], "250 to 300": [8.0, 0.02, 1.1, 0.09, 15.0], "300 to 350": [8.8, 0.035, 2.1, 0.09, 29.0], "350 to 400": [10.4, 0.038, 2.5, 0.1, 29.2], "400 to 450": [2.9, 0.013, 0.2, 0.05, 5.8]}}, "dielectric_response": {"method": "Perturbation theory in r²SCAN+rVV10 by our DFT code, on one shifted k-point, with the ions' part from the harmonic modes at Γ. One soft mode can dominate that part in a cell, so these are medians over cells 1, 2, 3, 4 and 6.", "known_error": "These weren't checked against measurements, and defect levels in a quenched cell's gap can inflate them. In 99 chalcogenide cells the electronic constant was a median 6% above that of a method in VASP, and the static one 9%. In cells 1 and 6, the program warned that the k-points may be too few for this response.", "electronic_dielectric_constant": 8.5, "static_dielectric_constant": 11.6, "mean_born_charges_e": {"As": 0.04, "Ge": 2.22, "S": -1.77}}, "run_times": ["r²SCAN+rVV10 relaxation, perturbation theory with a field and Allen–Feldman sums in our DFT code, 5 runs (100 atoms): 612 to 1,067 s each on 16 vCPUs (AMD EPYC).", "r²SCAN+rVV10 relaxation, perturbation theory and Allen–Feldman sums in our DFT code (100 atoms): 638 s on 16 vCPUs (AMD EPYC)."]}